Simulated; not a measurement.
{"formula": "Ni6AlSb", "space_group": "P4/mmm", "property": "magnetocrystalline anisotropy and orbital moments", "method": {"name": "r²SCAN with spin–orbit coupling, in the projected form, by second variation, summed by tetrahedra, without the spins' canting", "program": "dft", "known_error": "On 20 ferromagnetic metals in our tests, given their measured structures and orders, it had the measured easy direction for 16 and the anisotropy constant within a factor of two for 10, but another order can reverse its sign. r²SCAN has no unique form for spins that can tilt. On 60 random magnets with small cells, in the DFT code but with smearing, older PAW data and coarser k-meshes, the spin–orbit part in its multicollinear form, which we trust less, differed from the projected form's by a median of 21%, and had the other sign for 6."}, "notes": ["The anisotropy is for 0 K, and includes the dipolar energy. We haven't tested the orbital moments against measurements."], "caution": "The crystal's structure or ground state is in some doubt; see the notes after the results.", "values": {"anisotropy_constant_MJ_per_m3": -0.035, "anisotropy_energy_meV_per_magnetic_atom": -0.0041, "easy_plane_at_right_angles_to": "c", "direction_is_clear_of_the_k_point_error": false, "orbital_moments_μB": {"spins along c": {"Ni1": 0.008, "Ni3": 0.014}, "spins along a": {"Ni1": 0.021, "Ni3": 0.008}}}, "structure": {"cell": {"a": 3.614, "c": 7.193}, "sites": [["Ni", "1a", 0, 0, 0], ["Ni", "1b", 0, 0, 0.5], ["Ni", "4i", 0, 0.5, 0.2389], ["Al", "1c", 0.5, 0.5, 0], ["Sb", "1d", 0.5, 0.5, 0.5]], "relaxed_in": "r²SCAN", "starting_structure": "a calculated one, made by putting other elements into a structure from the Materials Project or the Crystallography Open Database and relaxing it with the learned potential PET-OMat"}, "ground_state": {"method": "r²SCAN", "program": "dft", "energy_above_hull_meV_per_atom": 9, "magnetic_order": "antiferromagnetic", "kind_of_order_is_decided_in_this_method": false}, "notes_on_the_results": {"notes": ["In the calculated order, spins are parallel out to 3.61 Å, and opposed in all of the Ni3–Ni3 pairs at 3.76 Å and in none at 4.28 Å. An element's sites are numbered as they come in the structure. The real crystal's pattern can be another.", "Spin–orbit coupling is added to the collinear state by second variation. In r²SCAN the spin moments within atomic spheres are Ni1 ±0.21, Ni3 ±0.15 μB.", "The spins come out lying in the plane at right angles to c. Along c they cost 0.0041 meV per magnetic atom more, so K = −0.0348 MJ/m³, to within about 0.0316 from the k-points and how they are summed. K is too near its error, so which direction is easier isn't settled.", "In meV per magnetic atom, the energy along a less that along c is made of −0.0029 from spin–orbit coupling in second variation with smearing, −0.0008 from removing the smearing and −0.0004 from the dipolar fields between the atoms (without a sample's shape). Half the change in each element's spin–orbit energy is Ni −0.0026, Al +0.0000, Sb +0.0003. That splits what two elements cause together equally between them, and would add up to the first part if second order were exact.", "Orbital moments are means over a site's atoms, projected on orthogonalised (Löwdin) atomic orbitals, in second variation, and positive where parallel to the atom's spin.", "The dipolar part is summed over the spin density of the run without spin–orbit coupling. It leaves out each atom's field on itself, taking an atom to be all the points that lie nearest to it.", "In its projected form, r²SCAN sees the spin density only along the direction that is being tested, so a tilt of the spins away from that direction has no exchange field. Symmetry lets the spins cant when they lie along some of these directions. The projected form leaves out the energy of that canting, which can exceed the whole anisotropy, and reverse its sign.", "The finest k-mesh has 1,600 points. The directions' energies are summed on it by tetrahedra, which have no smearing but converge more slowly with the k-mesh. The density, the spin and orbital moments and the elements' shares have a Gaussian smearing of 0.1 eV. The PAW data and the cutoff, of 528 eV, are the defaults of the DFT code.", "The remaining notes are on the crystal's structure and ground state.", "The magnetic order is undecided, since the lowest states are too close to rank with confidence. DFT often gives a metal weak moments that the real one lacks, so this one's may not be real."]}, "run_times": {"this_property": ["r²SCAN single point (16 atoms, 200 k-points, spin-polarised): 20 s on 8 vCPUs (Intel Xeon).", "NumPy and SciPy, dipolar sum over the spin density: 6 s on 8 vCPUs (Intel Xeon).", "r²SCAN single point with force-theorem magnetic anisotropy, continued from the converged state (16 atoms, 200 k-points, 1,600-point k-mesh for the non-self-consistent bands, spin-polarised): 2.6 min on 8 vCPUs (Intel Xeon).", "Together these used 25 vCPU-minutes."]}}